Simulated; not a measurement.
{"formula": "CeC2", "space_group": "I4/mmm", "property": "relaxed structure and ground state", "method": {"name": "BLYP", "program": "dft", "in_general": "The crystal is relaxed with density functional theory in a plane-wave PAW code, using BLYP, a GGA functional, with spin. DFT starts from a learned potential's guess (PET-MAD or PET-OMat) where that lies near the starting structure, and from the starting structure too where the guess goes far. A few collinear magnetic orders are tried wherever a moment survives, and the relaxation keeps the starting symmetry unless such an order lowers it. All this is at 0 K, for perfectly ordered crystals, without zero-point energy, spin–orbit coupling, a Hubbard U or long-range dispersion forces."}, "notes": ["Ce's 4f electrons are in the valence. Functionals often place such levels poorly, and we haven't tested BLYP on them."], "caution": "Some of these results are doubtful; see the notes after them.", "values": {"volume_Å3_per_atom": 16.17, "density_g_per_cm3": 5.62, "formation_energy_eV_per_atom": -0.279, "band_gap_eV": 0.0, "magnetic_order": "antiferromagnetic", "net_spin_moment_μB_per_formula_unit": 0.0, "largest_atomic_spin_moment_μB": 0.56}, "structure": {"cell": {"a": 3.883, "c": 6.433}, "sites": [["Ce", "2a", 0, 0, 0], ["C", "4e", 0, 0, 0.399]], "relaxed_in": "BLYP", "starting_structure": "a measured one from the Crystallography Open Database", "before_relaxation": {"space_group": "I4/mmm", "cell": {"a": 3.875, "c": 6.477}, "sites": [["Ce", "2a", 0, 0, 0], ["C", "4e", 0, 0, 0.4011]]}}, "measured": ["Measured at an unlisted temperature: a = 3.875 Å and c = 6.477 Å (Atoji, Journal of Chemical Physics 46, 1891, 1967; COD 1528322). The relaxed volume is 0.3% smaller. In the measured cell, the relaxed fractional coordinates put every atom within 0.02 Å of its measured place."], "notes_on_the_results": {"notes": ["Relaxed CeC₂: space group I4/mmm, 3 atoms in the primitive cell, 16.17 Å³ per atom, 5.62 g/cm³", "Neighbours: Ce has 10 C (2 at 2.57 and 8 at 2.82 Å) and 4 Ce at 3.88 Å. C has 1 C at 1.30 Å and 5 Ce (1 at 2.57 and 4 at 2.82 Å).", "Formation energy: −0.279 eV per atom, from fcc Ce (space group Fm-3m) and graphite (space group P6_3/mmc).", "Magnetism: undecided, since the lowest states are too close to rank with confidence. One has a net moment of 0.7 μB per formula unit, and the results here are for another, which is antiferromagnetic, with no net moment. Spins are parallel out to 3.88 Å, and opposed in all of the Ce–Ce pairs at 4.23 Å and in none at 5.49 Å. The spins form alternating (001) layers, 3.2 Å apart. The moments within atomic spheres, whose radii are about 0.4 of each atom's shortest bond and so grow with it, are Ce ±0.56 μB.", "This is the lowest state found from nine collinear starts. On the structure relaxed from parallel spins, rougher runs with fewer k-points give the states these energies in meV per Ce, by the share of Ce–Ce pairs that are opposed: this order (none at 3.89 Å, all at 4.23 Å and none at 6.42 Å), −4.6; none at 3.89 Å, half at 4.23 Å and all at 6.42 Å, −1.4; parallel, 0; all at 3.89 Å, half at 4.23 Å and all at 6.42 Å, +1.6. With each relaxed and with the full k-points, this state lies 3.1 meV per Ce below parallel spins. The list leaves out further states, from +3.1 up.", "Band gap (BLYP): none, so it is a metal. The density of states at the Fermi level, averaged over about 0.1 eV, is 1.92 per eV per atom."]}, "run_times": {"this_calculation": ["BLYP single point, 17 runs: from 2 s (3 atoms, 9×9×9 k-mesh, light settings) to 70 s (6 atoms, 2,304 k-points, spin-polarised) on 4 vCPUs (Intel Xeon), summing to 6.0 min.", "BLYP relaxation, 2 runs (3 atoms): 23 s (800 k-points, 7 steps) and 37 s (17×17×17 k-mesh, 4 steps) on 4 vCPUs (Intel Xeon).", "BLYP relaxation, 4 runs (spin-polarised): from 8 s (3 atoms, 17×17×17 k-mesh, 2 steps) to 25 s (3 atoms, 17×17×17 k-mesh, 6 steps) on 16 vCPUs, summing to 64 s.", "BLYP single point with band energies (6 atoms, 2,304 k-points, bands at 209 k-points, spin-polarised): 9 s on 16 vCPUs (AMD EPYC).", "Together these used 48 vCPU-minutes."]}}